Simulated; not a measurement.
{"formula": "SrVTeO6", "space_group": "P312", "property": "lattice thermal conductivity", "of": {"temperature_K": 600}, "method": {"name": "the phonons' Boltzmann equation with three-phonon, four-phonon and isotope scattering but none by spins, and wave-like tunnelling between branches, on forces from r²SCAN", "program": "The DFT code, phono3py 4.13 and FourPhonon 1.3, with our own scripts for the force constants", "known_error": "In our test of r²SCAN near 300 K on 7 crystals with such strongly damped phonons, it was typically a factor of 1.4 from the measured value, and mostly too low. None of those was a metal or a magnet, or held hydrogen."}, "notes": ["The crystal is taken as perfectly ordered, and any mixing of its elements on one kind of site, as in a solid solution, would usually lower the conductivity, and greatly if their masses differ widely.", "The conductivity is a mean over directions, for the perfect lattice as it is at 0 K, whether or not that survives to this temperature.", "The force constants were fitted to the forces in 78 randomly displaced supercells, with Born charges found by perturbation theory with PBEsol+U, on the crystal as relaxed in that, with a U of 2.4 eV on V.", "The strongest bonds set the cubic forces' share, which says little of a loosely held atom.", "The carriers' medians are weighted by the heat that each mode carries, and that of the free path needn't be the product of the other two. These medians follow whichever modes still carry the heat, so more scattering can raise them.", "Branches are counted from the lowest at each wavevector.", "The phonons' mesh has 1,089 wavevectors, and a listed mode's share of the heat is that of all its equivalent wavevectors together. The modes nearest Γ also stand for the longer waves that the mesh misses, so their shares, and those of the lowest frequencies, depend on the mesh.", "Tunnelling between branches is in the conductivity, and is left out of the shares of the heat and of the medians.", "The heat capacity and the diffusivity too are the vibrations' alone.", "Wavevectors q are in the reciprocal axes of the conventional cell.", "The values leave out spin–orbit coupling.", "The remaining notes are on the crystal's structure and ground state.", "r²SCAN can choose the wrong magnetic order, or give one to a crystal that really has none."], "caution": "Some of these results are doubtful; see the notes after them.", "values": {"conductivity_W_per_m_K": 1.9, "conductivity_by_axis_W_per_m_K": {"a": 2.2, "b": 2.2, "c": 1.4}, "isotopically_pure_conductivity_W_per_m_K": 1.9, "conductivity_in_100_nm_grains_W_per_m_K": 1.7, "conductivity_by_axis_within_one_100_nm_grain_W_per_m_K": {"a": 2.0, "b": 2.0, "c": 1.2}, "frequency_below_which_heat_is_carried_in_100_nm_grains_cm-1": {"50%": 72, "90%": 310}, "percent_of_heat_by_the_lowest_three_branches_in_100_nm_grains": 74, "lattice_thermal_diffusivity_mm2_per_s": 0.69, "isochoric_heat_capacity_MJ_per_m3_K": 2.77, "heat_carriers": {"median_free_path_nm": 8.2, "median_speed_km_per_s": 3.1, "median_lifetime_ps": 2.5, "percent_of_heat_capacity_that_carries_half_the_heat": 0.92}, "frequency_below_which_heat_is_carried_cm-1": {"50%": 67, "90%": 250}, "percent_of_heat_by_frequency_cm-1": {"0 to 50": 30, "50 to 100": 47, "100 to 150": 6, "150 to 200": 6, "200 to 250": 1, "250 to 300": 1, "300 to 350": 2, "350 to 400": 1, "400 to 450": 0, "450 to 500": 1, "over 500": 5}, "percent_of_heat_by_branch": {"1": 20, "2": 26, "3": 31, "4": 3, "5": 2, "6": 2, "7 to 27": 17}, "modes_that_carry_the_most_heat": [{"branch": 3, "at": "q = (1/11, 0, 0)", "equivalent_wavevectors": 6, "frequency_cm-1": 46, "speed_km_per_s": 6.7, "lifetime_ps": 6.4, "percent_of_heat": 6.6}, {"branch": 2, "at": "q = (1/11, 0, 1/9)", "equivalent_wavevectors": 12, "frequency_cm-1": 31, "speed_km_per_s": 3.1, "lifetime_ps": 13, "percent_of_heat": 5.1}, {"branch": 3, "at": "q = (1/11, 0, 1/9)", "equivalent_wavevectors": 12, "frequency_cm-1": 54, "speed_km_per_s": 6.0, "lifetime_ps": 3.2, "percent_of_heat": 4.8}, {"branch": 3, "at": "q = (0, 0, 1/9)", "equivalent_wavevectors": 2, "frequency_cm-1": 33, "speed_km_per_s": 4.6, "lifetime_ps": 24, "percent_of_heat": 4.4}, {"branch": 1, "at": "q = (1/11, 0, 1/9)", "equivalent_wavevectors": 12, "frequency_cm-1": 28, "speed_km_per_s": 3.9, "lifetime_ps": 5.0, "percent_of_heat": 3.1}, {"branch": 3, "at": "q = (1/11, 1/11, 0)", "equivalent_wavevectors": 6, "frequency_cm-1": 78, "speed_km_per_s": 6.2, "lifetime_ps": 3.8, "percent_of_heat": 2.6}, {"branch": 2, "at": "q = (1/11, 0, 0)", "equivalent_wavevectors": 6, "frequency_cm-1": 26, "speed_km_per_s": 3.7, "lifetime_ps": 6.0, "percent_of_heat": 1.9}, {"branch": 3, "at": "q = (2/11, 0, 1/9)", "equivalent_wavevectors": 12, "frequency_cm-1": 92, "speed_km_per_s": 5.3, "lifetime_ps": 1.9, "percent_of_heat": 1.7}], "heat_capacity_weighted_anharmonic_linewidth_percent_of_frequency": 7.6, "cubic_forces_at_classical_thermal_displacements_percent_of_harmonic": 21, "four_phonon_percent_of_heat_carrying_phonons_scattering": 7, "tunnelling_percent_of_conductivity": 27}, "structure": {"cell": {"a": 5.165, "c": 5.351}, "sites": [["Sr", "1a", 0, 0, 0], ["V", "1d", "1/3", "2/3", 0.5], ["Te", "1f", "2/3", "1/3", 0.5], ["O", "6l", 0.388, 0.0004, 0.7026]], "relaxed_in": "r²SCAN", "starting_structure": "a calculated one, made by putting other elements into a structure from the Materials Project or the Crystallography Open Database and relaxing it with the learned potential PET-OMat"}, "ground_state": {"method": "r²SCAN", "program": "dft", "energy_above_hull_meV_per_atom": 22, "magnetic_order": "antiferromagnetic"}, "notes_on_the_results": {"notes": ["The forces are those of the antiferromagnetic state that was calculated, at 0 K. Its spins then have less symmetry than the crystal, so the fit averages the force constants over their domains, and misses the harmonic forces by 2.9%. Heat that the spins carry is left out, and so is their scattering of phonons. That scattering would lower the lattice's part, above all where the spins are disordered. In our test at 300 K, MnF₂, MnO and MnTe, and NiO and Fe₂O₃ with a U, came out at 0.7 to 1.4 times their measured conductivities, but Cr₂O₃ at 3.4 times.", "The conductivity would be 5% higher without four-phonon scattering, and unchanged in the relaxation-time approximation.", "Our own correction for the longest sound waves, which phono3py's mesh samples poorly, gives 9% of the conductivity.", "The grains' walls are taken to scatter every phonon. The conductivity in grains includes 0.52 W/(m K) of tunnelling, which was calculated again with the walls' scattering added to the modes' widths. The values by axis within one grain include tunnelling.", "Tunnelling isn't calculated again for the mean values without four-phonon scattering and with one isotope of each element, but is held at 0.52 W/(m K).", "By the fitted force constants, the lowest optical mode at Γ is 122 cm⁻¹, moving the atoms mostly perpendicular to c, with 75% of its kinetic energy on Sr and 11% on Te; and the lowest mode of the waves that double the cell, at L, is 52 cm⁻¹, moving the atoms mostly perpendicular to c, with 46% of its kinetic energy on Sr, 23% on Te and 22% on O. A mode can be low because its atoms are heavy, so these shares needn't show which atom is held most loosely.", "At 600 K its phonons are strongly damped. Heat then also shifts their frequencies, which is left out, and can change the value by a third or more.", "A separate calculation of its harmonic spectrum, by frozen waves, found no imaginary mode at its own wavevectors.", "The remaining notes are on the crystal's structure and ground state.", "Without a U, the gap in r²SCAN of a compound with moments on an open d shell can be several times too narrow."]}, "run_times": {"this_property": ["Drawing of randomly displaced supercells: 2 s on 4 vCPUs (AMD EPYC).", "r²SCAN single point, 82 runs (spin-polarised): from 20 s (54 atoms, 2×2×2 k-mesh) to 2.2 min (90 atoms, 18 k-points) on 16 vCPUs, summing to 78 min.", "PBEsol+U single point, 5 runs (18 atoms, spin-polarised): from 8 s (24 k-points, light settings) to 40 s (175 k-points) on 4 vCPUs, summing to 89 s.", "PBEsol+U search for the lowest filling of the orbitals, 2 runs (18 atoms, 12 k-points, spin-polarised, light settings): 6 to 56 s each on 4 vCPUs (Intel Xeon 6975P-C).", "PBEsol+U relaxation (18 atoms, 36 k-points, spin-polarised, 6 steps): 55 s on 4 vCPUs (Intel Xeon Platinum 8259CL).", "PBEsol+U single point with band energies, 2 runs (18 atoms, 175 k-points, spin-polarised): 39 s (bands at 29 k-points) and 1.8 min (bands at 80 k-points) on 4 vCPUs (Intel Xeon).", "PBEsol+U DFPT permittivity and Born charges with their ground state (18 atoms, 96 k-points, further k-points of its own for the field's response, spin-polarised): 48 s on 16 vCPUs (AMD EPYC).", "phono3py and FourPhonon, phonon Boltzmann transport with three-phonon scattering and randomly sampled four-phonon processes, after a fit of force constants to given forces (9 atoms, 1,089 three-phonon q-points): 4.1 min on 16 vCPUs (AMD EPYC).", "Together these used 22 vCPU-hours."]}}